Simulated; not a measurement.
{"formula": "Ge(SeO3)2", "space_group": "P2_1/c", "property": "vacancy", "of": {"defect": "O vacancy", "site": ["O", "4e", 0.2839, 0.1604, 0.9828], "charge": 0}, "method": {"name": "r²SCAN supercell, relaxed in a fixed cell", "program": "dft", "known_error": "In 25 pure metals the vacancy's energy was 0.3 eV from the measured one on average and up to 1.1 eV off, and O's in twelve oxides 0.8 eV and up to 1.9; no alloy or metallic compound was checked, and of magnetic compounds only two oxides, whose O vacancies were 0.3 and 0.9 eV too high."}, "notes": ["It is in a supercell of 72 atoms that repeats every 10.1 Å.", "In the compound the chemical potential of O is at most its element's, and wherever it is lower, the vacancy costs less by as much.", "Only the neutral defect was calculated, though in a crystal with a gap a charged one may cost less.", "An element's sites are numbered in the order in which the structure lists them.", "The remaining notes are on the crystal's structure and ground state.", "The gap in r²SCAN is typically 20 to 30% too narrow, by our tests."], "values": {"formation_energy_with_its_atom_put_in_its_element_eV": 3.13, "the_same_with_no_atom_moved_eV": 3.4, "element_as": "O₂ molecules", "change_of_net_moment_muB": 0.0}, "structure": {"cell": {"a": 5.067, "b": 6.879, "c": 8.83, "beta": 124.1}, "sites": [["Ge", "2a", 0, 0, 0], ["Se", "4e", 0.3106, 0.1727, 0.7964], ["O", "4e", 0.1951, 0.0891, 0.242], ["O", "4e", 0.2882, 0.7128, 0.5872], ["O", "4e", 0.2839, 0.1604, 0.9828]], "relaxed_in": "r²SCAN", "starting_structure": "a calculated one from the Materials Project"}, "ground_state": {"method": "r²SCAN", "program": "dft", "energy_above_hull_meV_per_atom": 0, "magnetic_order": "none"}, "notes_on_the_results": {"notes": ["Of the sites that DFT relaxed, the cheapest is O3.", "Relaxing moves the nearest atoms: 1 Se by 0.17 Å inwards; 1 Ge by 0.01 Å inwards.", "The crystal's gap in r²SCAN is 4.74 eV, and the vacancy leaves 2.0 electrons in it, about 1.7 eV above the valence band, and 2.0 empty states in it, about 4.4 eV above the valence band.", "A learned potential (PET-OMat) gave DFT its first guess, and found no other low minimum by pushing the atoms around this vacancy. DFT also started from the undistorted crystal, and that gave the form that counts. Also relaxed: O3 from its first guess, 0.15 eV higher (its largest move is O's 0.83 Å, its shortest new contact is Ge–Se at 2.73 Å and its highest filled level lies about 1.4 eV above the valence band). Further sites were relaxed only with that potential, which can't rule out O2 and O1."]}, "run_times": {"this_property": ["The learned potential PET-OMat, relaxations of a supercell with a vacancy (71 atoms, 3 defect positions): 2.0 min on 16 vCPUs (Intel Xeon).", "r²SCAN relaxation in a fixed cell, 3 runs (8 k-points): from 30 s (72 atoms, 5 steps) to 42 s (71 atoms, 8 steps) on 16 vCPUs (AMD EPYC), summing to 1.9 min.", "r²SCAN single point, 7 runs (71 atoms): from 21 s (8 k-points) to 43 s (8 k-points, spin-polarised) on 16 vCPUs (AMD EPYC), summing to 4.0 min.", "r²SCAN single point, 2 runs (18 atoms): 10 s (32 k-points) and 15 s (72 k-points) on 4 vCPUs (AMD EPYC).", "Together these used 2.1 vCPU-hours.", "Its runs, timed or not, include those on the perfect crystal, but not any shared ones behind its element's energy."]}}